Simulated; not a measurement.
{"material": "amorphous SiO₂/largely crystalline HfO₂ with an oxide layer of 75% Ac and 25% Ga", "family": "dipole layers between amorphous silica and largely crystalline hafnia", "design": {"dopant": "Ac", "codopant": "Ga", "share": 25}, "added_cations_1e14_per_cm2": {"Ac": 5.44, "Ga": 1.81}, "method": "Learned potentials made this structure. NEP89 quenched the two films, and PET-MAD relaxed them, and then, with every mass set to 25 u, melted the middle of the stack at 5000 K, held it at 3200 K for 4.5 ps, cooled it to 1400 K in 9 ps and then to 100 K, and relaxed it. r²SCAN at 500 eV (PAW, Γ point, dipole correction) then relaxed it for up to 12 steps, towards 0.12 eV/Å. Atoms tagged 0 stayed where the potentials put them, and those tagged 2 moved as one body. The undoped stacks' and crystalline oxides' values were calculated beforehand in the DFT code, with the same PAW files. A threshold shift is the vacuum step of a blank, which is the same stack with a layer of HfO₂, less this stack's.", "check_against_measurements": "This method missed its check: for six elements, differences between mean shifts were 0.32 V off, where 0.25 was allowed and predicting no change gives 0.44. That supports a large change's direction, and not its size. The other quantities are unchecked. No measured shift was compared for Ac. No measured shift was compared for Ga.", "limits": "There is no silicon channel, gate metal or fixed charge, and the layer was put at the interface by hand. The potentials have no explicit long-range electrostatics. PET-MAD's energies favour large dipoles more than r²SCAN's do, so it probably exaggerates differences between layers. The slab's free faces can set its gap. The melt's height is fixed by an assumed volume for each oxide, which the added thickness mostly repeats.", "note": "This is one small glass. Its step scatters from glass to glass by 0.6 to 1.2 V, depending on the layer, so only the mean of many is a prediction. A state's shares are as the DFT code divides it among the atoms, and another division would give other shares.", "zero_of_the_shifts": "The blank only adds HfO₂ to HfO₂, which should shift nothing, yet its vacuum step lies 0.26 ± 0.05 V from that of the stack with no layer, for an unknown cause. So the zero of these shifts is unsure by about that much, and those from the blank were mostly more negative than the measured ones.", "threshold_shift_of_all_cells_V": {"mean": -0.491, "standard_error": 0.072, "cells": 126, "mean_from_the_stack_with_no_layer": -0.238}, "r2SCAN": {"vacuum_step_hafnia_less_silica_eV": -1.346, "slab_gap_eV": 3.966, "highest_filled_state_shares": {"O": 0.94, "Si": 0.02, "Hf": 0.0, "Ac": 0.03, "Ga": 0.0}, "lowest_empty_state_shares": {"O": 0.46, "Si": 0.01, "Hf": 0.48, "Ac": 0.04, "Ga": 0.01}, "threshold_shift_V": -0.314, "largest_force_left_eV_per_angstrom": 0.098, "dopants": {"Ac": {"effective_coordination_number": 5.38, "oxygen_bond_angstrom": 2.515, "share_of_its_oxygens_on_Si": 0.36, "share_of_its_oxygens_on_Hf": 0.61}, "Ga": {"effective_coordination_number": 3.88, "oxygen_bond_angstrom": 1.853, "share_of_its_oxygens_on_Si": 0.12, "share_of_its_oxygens_on_Hf": 0.62}}, "Si_O_Si_bridges": 43, "oxygens_on_one_Si": 10, "O_O_bonds": 0}, "structure_from_the_learned_potentials": {"cell_angstrom": [10.5, 10.5, 29.0], "elements": "O O O O O O Si O O O O Si O Si O O O O O O Si Si O O O Si O O Si Si O O Si O O O Si Si O O O Si O Si O Si O O O O O Si Si Si O O Si Si O Si O Si O Si O O O Si O O O Si O Hf Hf O O Hf O Hf Hf O O Hf O O Hf O O O O O Hf Hf Hf O O O O O O Hf O Hf O O O Hf O Hf O Hf Hf Hf O O Hf O O O O O O Hf O O O O O O O O Hf O O O Hf Hf O O Hf Hf O O Ac O O Ga Ac O O Ac O O O O O O O Ac Ac Ga O Ac", "tags": "01110010100100101010101110010100001011001011010001100111001001001101110112221122112222222111111122212222122211122111112121111222112112212122211111111111111111111111", "positions_angstrom": [[5.513, 0.102, 5.324], [9.731, 0.883, 9.772], [0.049, 6.031, 11.9], [6.266, 6.978, 9.979], [1.048, 9.253, 6.088], [4.401, 6.578, 8.212], [4.311, 3.34, 9.446], [0.268, 1.223, 5.283], [5.821, 0.66, 12.416], [9.171, 1.807, 7.269], [7.974, 6.078, 5.155], [2.695, 0.226, 17.147], [6.774, 4.021, 6.133], [9.333, 6.546, 7.897], [8.249, 0.264, 11.798], [2.059, 8.61, 8.401], [0.177, 0.669, 12.337], [5.366, 3.629, 8.215], [9.393, 6.695, 9.547], [2.837, 3.448, 8.775], [5.123, 7.682, 9.103], [8.251, 4.642, 5.933], [4.533, 4.523, 10.586], [7.942, 6.34, 11.824], [1.201, 0.61, 17.762], [6.03, 10.327, 8.338], [4.247, 4.987, 6.17], [6.423, 0.018, 9.883], [10.263, 1.562, 8.422], [2.508, 8.873, 9.892], [8.074, 7.434, 7.342], [4.642, 2.486, 5.916], [9.298, 1.867, 5.649], [9.106, 3.44, 5.211], [9.209, 2.772, 11.738], [2.879, 0.58, 5.823], [6.733, 10.314, 11.476], [1.512, 6.225, 11.173], [4.71, 0.629, 7.797], [7.489, 8.835, 5.228], [3.054, 0.73, 12.564], [4.408, 0.924, 6.208], [9.534, 8.404, 11.76], [2.849, 1.262, 11.073], [7.22, 0.104, 7.285], [4.252, 5.159, 12.036], [5.75, 8.758, 8.101], [9.016, 5.047, 7.323], [2.831, 7.26, 6.267], [1.769, 2.535, 10.951], [2.369, 10.422, 10.247], [1.318, 0.357, 6.203], [1.547, 7.996, 6.994], [1.512, 3.538, 9.67], [1.453, 5.13, 10.015], [1.674, 7.815, 10.843], [7.268, 7.373, 5.908], [4.265, 6.544, 6.59], [6.555, 8.703, 11.934], [5.257, 3.793, 6.602], [1.049, 0.831, 7.74], [6.541, 7.128, 11.554], [5.643, 7.14, 5.948], [7.098, 10.354, 5.673], [4.197, 1.954, 10.34], [4.061, 8.395, 10.133], [0.276, 7.023, 7.276], [9.523, 1.236, 11.369], [4.224, 4.109, 13.234], [0.232, 3.078, 8.854], [8.124, 0.929, 5.011], [9.334, 6.973, 11.169], [3.903, 1.07, 17.928], [0.456, 1.909, 23.558], [0.457, 7.164, 23.556], [5.709, 3.062, 23.98], [2.56, 0.913, 15.672], [7.378, 5.879, 19.845], [9.21, 8.313, 23.981], [9.207, 9.748, 22.453], [0.889, 3.55, 19.16], [9.449, 9.922, 20.322], [2.201, 8.311, 23.983], [7.456, 7.165, 23.562], [7.456, 0.659, 21.972], [3.956, 0.659, 21.97], [2.206, 4.498, 22.46], [5.707, 8.313, 23.989], [9.207, 5.871, 23.93], [5.815, 4.681, 20.424], [8.658, 4.297, 20.123], [0.281, 8.245, 18.469], [4.467, 8.629, 18.863], [0.6, 0.454, 19.838], [5.241, 2.883, 17.576], [5.187, 9.915, 20.172], [7.46, 3.386, 22.165], [3.956, 5.91, 21.975], [0.46, 5.902, 21.977], [7.268, 3.36, 17.909], [0.458, 3.376, 22.168], [3.956, 7.161, 23.561], [5.704, 0.621, 23.927], [2.205, 9.746, 22.451], [9.952, 1.605, 15.154], [0.456, 8.626, 22.158], [2.209, 5.869, 23.931], [5.708, 4.502, 22.456], [5.573, 7.084, 19.541], [3.937, 1.144, 20.032], [10.04, 5.825, 15.655], [5.706, 9.75, 22.457], [9.21, 4.5, 22.459], [7.83, 2.41, 19.689], [9.94, 3.061, 17.335], [6.23, 1.47, 16.186], [1.115, 2.342, 16.138], [5.678, 2.111, 19.586], [2.204, 3.058, 23.988], [9.015, 7.109, 20.187], [3.957, 3.384, 22.171], [1.361, 8.596, 14.64], [2.091, 4.84, 20.304], [4.012, 5.601, 19.8], [4.357, 4.487, 18.258], [9.205, 0.619, 23.925], [3.957, 8.633, 22.172], [0.456, 0.652, 21.973], [4.402, 3.445, 15.825], [2.129, 2.084, 19.994], [7.455, 5.912, 21.977], [0.166, 5.469, 18.482], [8.307, 1.801, 16.439], [9.207, 3.061, 23.985], [5.705, 5.871, 23.929], [2.922, 7.165, 19.086], [7.457, 1.915, 23.554], [0.426, 6.865, 19.872], [7.456, 8.633, 22.17], [2.205, 0.616, 23.924], [3.955, 1.911, 23.556], [8.964, 4.88, 16.976], [2.382, 9.989, 20.261], [9.979, 2.154, 19.82], [8.358, 8.939, 18.43], [3.094, 9.176, 17.275], [8.189, 0.962, 18.307], [6.24, 10.03, 16.064], [9.852, 9.64, 13.789], [3.247, 6.383, 15.047], [1.629, 3.692, 14.712], [3.436, 8.488, 13.613], [4.968, 9.693, 14.823], [5.962, 9.034, 17.572], [8.212, 3.706, 15.435], [2.785, 5.929, 12.134], [5.3, 6.406, 12.354], [7.848, 6.255, 17.902], [8.108, 10.148, 15.854], [4.642, 1.674, 14.068], [1.504, 7.094, 16.589], [3.324, 4.582, 14.885], [1.961, 3.425, 17.55], [9.829, 3.983, 13.605]]}, "structure_after_r2SCAN": {"cell_angstrom": [10.5, 10.5, 29.0], "elements": "O O O O O O Si O O O O Si O Si O O O O O O Si Si O O O Si O O Si Si O O Si O O O Si Si O O O Si O Si O Si O O O O O Si Si Si O O Si Si O Si O Si O Si O O O Si O O O Si O Hf Hf O O Hf O Hf Hf O O Hf O O Hf O O O O O Hf Hf Hf O O O O O O Hf O Hf O O O Hf O Hf O Hf Hf Hf O O Hf O O O O O O Hf O O O O O O O O Hf O O O Hf Hf O O Hf Hf O O Ac O O Ga Ac O O Ac O O O O O O O Ac Ac Ga O Ac", "tags": "01110010100100101010101110010100001011001011010001100111001001001101110112221122112222222111111122212222122211122111112121111222112112212122211111111111111111111111", "positions_angstrom": [[5.513, 0.102, 5.324], [9.724, 0.853, 9.741], [0.076, 6.026, 11.876], [6.284, 6.988, 9.955], [1.048, 9.253, 6.088], [4.401, 6.578, 8.212], [4.312, 3.344, 9.442], [0.268, 1.223, 5.283], [5.883, 0.737, 12.333], [9.171, 1.807, 7.269], [7.974, 6.078, 5.155], [2.804, 0.251, 17.075], [6.774, 4.021, 6.133], [9.333, 6.546, 7.897], [8.302, 0.223, 11.782], [2.059, 8.61, 8.401], [0.19, 0.826, 12.305], [5.366, 3.629, 8.215], [9.403, 6.677, 9.533], [2.837, 3.448, 8.775], [5.122, 7.686, 9.105], [8.251, 4.642, 5.933], [4.555, 4.545, 10.548], [7.96, 6.35, 11.804], [1.312, 0.639, 17.689], [6.03, 10.327, 8.338], [4.247, 4.987, 6.17], [6.471, 0.02, 9.858], [10.263, 1.562, 8.422], [2.513, 8.894, 9.886], [8.074, 7.434, 7.342], [4.642, 2.486, 5.916], [9.298, 1.867, 5.649], [9.106, 3.44, 5.211], [9.107, 2.796, 11.617], [2.879, 0.58, 5.823], [6.778, 10.322, 11.452], [1.532, 6.238, 11.148], [4.71, 0.629, 7.797], [7.489, 8.835, 5.228], [3.096, 0.702, 12.522], [4.408, 0.924, 6.208], [9.568, 8.407, 11.72], [2.864, 1.272, 11.057], [7.22, 0.104, 7.285], [4.283, 5.175, 12.001], [5.75, 8.758, 8.101], [9.016, 5.047, 7.323], [2.831, 7.26, 6.267], [1.804, 2.571, 10.952], [2.368, 10.45, 10.202], [1.318, 0.357, 6.203], [1.547, 7.996, 6.994], [1.517, 3.55, 9.667], [1.46, 5.15, 9.979], [1.692, 7.829, 10.831], [7.268, 7.373, 5.908], [4.265, 6.544, 6.59], [6.556, 8.717, 11.908], [5.257, 3.793, 6.602], [1.049, 0.831, 7.74], [6.572, 7.143, 11.528], [5.643, 7.14, 5.948], [7.098, 10.354, 5.673], [4.207, 1.955, 10.312], [4.068, 8.413, 10.13], [0.276, 7.023, 7.276], [9.5, 1.266, 11.323], [4.287, 4.127, 13.194], [0.237, 3.071, 8.859], [8.124, 0.929, 5.011], [9.359, 6.97, 11.158], [4.003, 1.095, 17.867], [0.579, 1.943, 23.479], [0.58, 7.198, 23.477], [5.832, 3.096, 23.9], [2.671, 0.948, 15.612], [7.498, 5.919, 19.757], [9.333, 8.347, 23.902], [9.33, 9.783, 22.373], [0.99, 3.59, 19.108], [9.563, 9.961, 20.272], [2.324, 8.345, 23.903], [7.579, 7.199, 23.482], [7.579, 0.694, 21.892], [4.078, 0.693, 21.89], [2.329, 4.532, 22.38], [5.83, 8.347, 23.91], [9.33, 5.905, 23.85], [5.949, 4.708, 20.356], [8.797, 4.342, 20.074], [0.395, 8.314, 18.429], [4.576, 8.649, 18.775], [0.705, 0.476, 19.752], [5.361, 2.903, 17.511], [5.288, 9.93, 20.096], [7.583, 3.42, 22.086], [4.079, 5.945, 21.895], [0.582, 5.936, 21.898], [7.38, 3.403, 17.88], [0.581, 3.41, 22.088], [4.079, 7.196, 23.482], [5.826, 0.656, 23.847], [2.328, 9.781, 22.372], [10.061, 1.644, 15.11], [0.579, 8.66, 22.079], [2.332, 5.903, 23.852], [5.831, 4.536, 22.376], [5.702, 7.113, 19.467], [4.045, 1.176, 19.956], [10.127, 5.818, 15.569], [5.829, 9.784, 22.378], [9.333, 4.534, 22.379], [7.942, 2.458, 19.634], [10.062, 3.105, 17.286], [6.352, 1.497, 16.147], [1.228, 2.372, 16.101], [5.788, 2.131, 19.534], [2.327, 3.092, 23.908], [9.112, 7.161, 20.117], [4.08, 3.419, 22.091], [1.447, 8.612, 14.593], [2.24, 4.845, 20.244], [4.138, 5.632, 19.719], [4.493, 4.512, 18.204], [9.328, 0.653, 23.846], [4.08, 8.667, 22.093], [0.579, 0.686, 21.894], [4.527, 3.486, 15.793], [2.233, 2.102, 19.932], [7.578, 5.946, 21.898], [0.288, 5.516, 18.431], [8.428, 1.833, 16.397], [9.33, 3.095, 23.905], [5.828, 5.905, 23.85], [3.046, 7.189, 19.01], [7.58, 1.95, 23.475], [0.522, 6.929, 19.802], [7.578, 8.667, 22.091], [2.328, 0.651, 23.844], [4.078, 1.946, 23.476], [9.074, 4.905, 16.892], [2.488, 10.01, 20.206], [10.092, 2.184, 19.764], [8.44, 8.98, 18.35], [3.2, 9.206, 17.203], [8.32, 1.011, 18.265], [6.353, 10.065, 15.993], [9.944, 9.71, 13.769], [3.363, 6.394, 14.995], [1.761, 3.684, 14.674], [3.55, 8.494, 13.558], [5.108, 9.746, 14.744], [6.052, 9.05, 17.482], [8.293, 3.702, 15.397], [2.815, 5.932, 12.086], [5.326, 6.423, 12.32], [7.97, 6.292, 17.824], [8.23, 10.166, 15.833], [4.702, 1.696, 14.03], [1.605, 7.122, 16.515], [3.432, 4.603, 14.854], [2.08, 3.439, 17.517], [9.909, 3.894, 13.53]]}, "run_times": ["melt and quench of 2 cells with the learned potential PET-MAD, 64 runs (164 atoms): 3,773 to 7,438 s each on 4 vCPUs (AMD EPYC).", "r²SCAN relaxation, 128 runs (164 atoms): 340 to 8,489 s each on 16 vCPUs (AMD EPYC, Intel Xeon).", "HSE06 single point, 4 runs (164 atoms): 819 to 1,460 s each on 16 vCPUs (AMD EPYC)."]}